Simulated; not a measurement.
{"formula": "BaAl2(P2O7)2", "space_group": "P-1", "property": "spin–orbit splittings at the band edges", "method": {"name": "r²SCAN with spin–orbit coupling", "program": "dft", "known_error": "In our tests on 11 semiconductors with no atom heavier than tellurium, r²SCAN's split-off energies were typically 5% under the measured ones (in Carrier and Wei, arXiv:cond-mat/0403409), while its gaps are usually too narrow, and its spin splittings have had only one test against measurement (Sakano et al., arXiv:1205.3005)."}, "notes": ["The bands, and so the gap, were made self-consistent with spin–orbit coupling, with no atom moved.", "The crystal has an inversion, which with time reversal keeps every level twofold, so no band's spins are split.", "Coordinates of k are in the reciprocal axes of the conventional cell.", "The remaining notes are on the crystal's structure and ground state.", "The gap in r²SCAN is typically 20 to 30% too narrow, by our tests."], "values": {"r²SCAN_gap_without_the_coupling_eV": 6.34, "r²SCAN_gap_with_the_coupling_eV": 6.34, "valence_top_at": "zone-boundary point k = (0, 0.5, −0.5)", "conduction_bottom_at": "Γ", "valence_spin_splitting_meV": 0, "valence_spin_splitting_coefficient_α_eV_Å": 0, "conduction_spin_splitting_meV": 0, "conduction_spin_splitting_coefficient_α_eV_Å": 0}, "structure": {"cell": {"a": 6.041, "b": 6.088, "c": 7.778, "alpha": 96.59, "beta": 102.3, "gamma": 104.67}, "sites": [["Ba", "1a", 0, 0, 0], ["Al", "2i", 0.3775, 0.6907, 0.2293], ["P", "2i", 0.1808, 0.4648, 0.8073], ["P", "2i", 0.4881, 0.2444, 0.3372], ["O", "2i", 0.0747, 0.6762, 0.2627], ["O", "2i", 0.2259, 0.6382, 0.9772], ["O", "2i", 0.2464, 0.6144, 0.6593], ["O", "2i", 0.3238, 0.3692, 0.2371], ["O", "2i", 0.3328, 0.3001, 0.8288], ["O", "2i", 0.4293, 0.0077, 0.2225], ["O", "2i", 0.4789, 0.2409, 0.5271]], "relaxed_in": "r²SCAN", "starting_structure": "a guess, made by putting other elements into another crystal's structure, and relaxing or resizing it with learned potentials"}, "ground_state": {"method": "r²SCAN", "program": "dft", "energy_above_hull_meV_per_atom": 0, "magnetic_order": "none"}, "notes_on_the_results": {"notes": ["Without the coupling, neither edge is a threefold level that lies clear of the other bands, so no split-off energy is given."]}, "run_times": {"this_property": ["r²SCAN+SOC single point with band energies (21 atoms, 45 k-points, with a search for the band edges over many further k-points): 17 s on 16 vCPUs (AMD EPYC)."]}}